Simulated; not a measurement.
{"formula": "Ca2CrTaO6", "space_group": "P2_1/c", "property": "band gap and magnetic moments under pressure", "method": {"name": "r²SCAN+U (U = 1 eV on Cr), from cells of slightly less and more volume with the shape and atoms relaxed, at 0 K", "program": "dft", "known_error": "In our tests of r²SCAN on nine mostly stiff crystals without moments, the gap's dE/d ln V was on average 1.0 eV from the measured one and its dE/dP 7 meV per GPa, though a soft crystal's error per GPa can be many times that, and those tests say nothing of a magnet's slopes."}, "notes": ["The slopes leave out spin–orbit coupling, which can change them.", "The remaining notes are on the crystal's structure and ground state.", "In our tests on oxides, the gap in r²SCAN with a U missed measured ones by 0.5 eV on average, and was about as often too wide as too narrow.", "r²SCAN+U can choose the wrong magnetic order, or give one to a crystal that really has none."], "caution": "Some of these results are doubtful; see the notes after them.", "structure": {"cell": {"a": 5.406, "b": 5.517, "c": 9.393, "beta": 124.93}, "sites": [["Ca", "4e", 0.2383, 0.0454, 0.7486], ["Cr", "2a", 0, 0, 0], ["Ta", "2d", 0.5, 0, 0.5], ["O", "4e", 0.1639, 0.2067, 0.4574], ["O", "4e", 0.2495, 0.7088, 0.455], ["O", "4e", 0.3343, 0.0235, 0.2503]], "relaxed_in": "r²SCAN+U (U = 1 eV on Cr)", "starting_structure": "a calculated one from the Materials Project"}, "values": {"gap_slope_with_pressure_meV_per_GPa": null, "gap_slope_with_log_volume_eV": null, "least_direct_gap_slope_with_log_volume_eV": -0.56, "log_moment_slope_with_log_volume": 0.17, "hydrostatic_bulk_modulus_GPa": 185}, "ground_state": {"method": "r²SCAN+U", "program": "dft", "energy_above_hull_meV_per_atom": 0, "band_gap_eV": 2.83, "band_gap_with_spin_orbit_eV": 2.81, "magnetic_order": "antiferromagnetic"}, "notes_on_the_results": {"notes": ["With 2% less and more volume (steps of 0.02 in ln V), and the shape and atoms relaxed, in the same magnetic order, the pressure changes by +3.86 and −3.55 GPa, which is a bulk modulus of 185 GPa. Each 1% of volume changes a by 0.34%, b by 0.32% and c by 0.35%, and the angles too.", "The r²SCAN+U gap changes by 0 meV when squeezed and by −11 meV when stretched. Those make no single slope. The squeezed side alone gives a dE/d ln V of 0.00 eV and the stretched side −0.54, and neither counts as a result.", "The least direct gap changes by +8 meV when squeezed and by −15 meV when stretched, so its dE/d ln V is −0.56 eV and its dE/dP is 3.0 meV per GPa. The two sides differ, so that slope is rough.", "The integral of the spin density's size, which is 0.31 μB per atom, changes by −0.34% when squeezed and by +0.35% when stretched, so d ln m/d ln V is 0.17.", "A slope of under 1 eV in the volume is within the method's error, so even its sign is unsure.", "The remaining notes are on the crystal's structure and ground state.", "Learned potentials relaxed some other structures of this formula and put them higher, and DFT didn't calculate them, so one may still be lower."]}, "run_times": {"this_property": ["r²SCAN+U relaxation in a fixed cell, 7 runs (20 atoms, 200 k-points, spin-polarised): from 42 s (1 step) to 92 s (4 steps) on 16 vCPUs (AMD EPYC), summing to 8.0 min.", "r²SCAN+U single point with band energies, 3 runs (20 atoms, 200 k-points, spin-polarised): from 38 s to 51 s (both of those: bands at 101 k-points) on 16 vCPUs (AMD EPYC), summing to 2.2 min.", "Together these used 2.7 vCPU-hours."]}}